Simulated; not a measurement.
{"formula": "Sc5HfSb6", "space_group": "C2/m", "property": "Bader charges", "method": {"name": "r²SCAN+rVV10, with Bader's analysis of the density", "program": "our DFT code", "known_error": "In our tests on over 100 crystals, our DFT code's and VASP's mean charges of an element differed by 0.01 e in the median, and by about 0.3 e at most, in perchlorates, where our DFT code's match a calculation with all the electrons."}, "notes": ["A Bader charge is not an oxidation state: in a salt it's usually smaller, and in an alloy it also counts how the atoms share the space.", "Our own script averages the atoms' charges, and gives any maximum of the density on a bond between two like atoms of a non-metal or metalloid to those atoms.", "Electrons between the atoms, as in an electride, count as an atom's unless the density has a maximum there.", "The values leave out spin–orbit coupling."], "structure": {"cell": {"a": 7.156, "b": 12.382, "c": 7.15, "beta": 109.51}, "sites": [["Sc", "2a", 0, 0, 0], ["Sc", "4g", 0, 0.3323, 0], ["Sc", "4h", 0, 0.1662, 0.5], ["Hf", "2d", 0, 0.5, 0.5], ["Sb", "4i", 0.2521, 0, 0.7497], ["Sb", "8j", 0.2486, 0.3342, 0.7487]], "relaxed_in": "r²SCAN+rVV10", "starting_structure": "a calculated one from the Alexandria database"}, "values": {"mean_charges_e": {"Sc": 1.57, "Hf": 1.63, "Sb": -1.58}, "mean_basin_volumes_Å3": {"Sc": 12.2, "Hf": 16.0, "Sb": 37.0}}, "ground_state": {"method": "r²SCAN+rVV10", "program": "our DFT code", "energy_above_hull_meV_per_atom": 11, "magnetic_order": "none"}, "run_times": {"this_property": ["Our DFT code, r²SCAN+rVV10 single point with Bader charges (12 atoms, 288 k-points): 31 s on 16 vCPUs (AMD EPYC)."]}}